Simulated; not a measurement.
{"formula": "Cu3Sb", "space_group": "Pmmn", "property": "Bader charges", "method": {"name": "r²SCAN, with Bader's analysis of the density", "program": "our DFT code", "known_error": "In our tests on over 100 crystals, our DFT code's and VASP's mean charges of an element differed by 0.01 e in the median, and by about 0.3 e at most, in perchlorates, where our DFT code's match a calculation with all the electrons."}, "notes": ["A Bader charge is not an oxidation state: in a salt it's usually smaller, and in an alloy it also counts how the atoms share the space.", "Our own script averages the atoms' charges, and gives any maximum of the density on a bond between two like atoms of a non-metal or metalloid to those atoms.", "Electrons between the atoms, as in an electride, count as an atom's unless the density has a maximum there.", "The values leave out spin–orbit coupling.", "The remaining notes are on the crystal's structure and ground state.", "A real form can lie above another if it is made at high pressure or temperature. DFT can also misrank two forms, as r²SCAN puts rutile above anatase, and hcp Co above bcc."], "caution": "The crystal's structure or ground state is in some doubt; see the notes after the results.", "values": {"mean_charges_e": {"Cu": 0.03, "Sb": -0.09}, "mean_basin_volumes_Å3": {"Cu": 12.4, "Sb": 21.1}}, "structure": {"origin_choice": 2, "cell": {"a": 4.243, "b": 5.447, "c": 5.054}, "sites": [["Cu", "2a", 0.25, 0.25, 0.2171], ["Cu", "4e", 0.25, 0.504, 0.6452], ["Sb", "2b", 0.25, 0.75, 0.1594]], "relaxed_in": "r²SCAN", "starting_structure": "a calculated one from the Materials Project"}, "ground_state": {"method": "r²SCAN", "program": "our DFT code", "energy_above_hull_meV_per_atom": 101, "magnetic_order": "none"}, "notes_on_the_results": {"notes": ["The remaining notes are on the crystal's structure and ground state.", "Another structure of this formula, one built by analogy with a form of Cu₃As, in space group I-43d, lies 11 meV per atom below the crystal."]}, "run_times": {"this_property": ["Our DFT code, r²SCAN single point with Bader charges (8 atoms, 756 k-points): 30 s on 4 vCPUs (AMD EPYC)."]}}